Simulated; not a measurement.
{"formula": "Nb2O2F3", "space_group": "C2/c", "property": "refractive index and optical absorption", "method": {"name": "r²SCAN by independent particles, moved to HSE06's gap, without excitons, local fields, phonons or spin–orbit coupling", "program": "dft", "known_error": "We have no test on magnets, and in our tests on 54 other crystals with direct gaps over 1.2 eV, it missed the refractive index measured below the gap by 3% on average."}, "notes": ["The onsets share the error of HSE06's gap. We have no test on such magnets, and in our tests on 44 magnetic insulators of 3d metals HSE06 missed the measured gap by 0.7 eV on average.", "The remaining notes are on the crystal's structure and ground state.", "r²SCAN can choose the wrong magnetic order, or give one to a crystal that really has none."], "caution": "Some of these results are doubtful; see the notes after them.", "values": {"refractive_index_at_long_wavelengths": 2.55, "electronic_permittivity": 6.54, "refractive_index_at_589_nm": 2.38, "refractive_index_at_589_nm_by_polarisation": {"at 34° from c": 1.78, "along b": 1.91, "at 55° from a": 3.44}, "birefringence_at_long_wavelengths": 0.442, "birefringence_at_589_nm": 1.652, "abbe_number": null, "onset_of_direct_absorption_at_1_per_μm_eV": 1.42, "onset_above_band_gap_eV": 0.4, "onset_of_direct_absorption_at_10_per_μm_eV": 1.55, "direct_absorption_at_589_nm_per_μm": 14, "efficiency_of_an_ideal_solar_cell_0.5_μm_thick_by_direct_absorption_percent": 21.3}, "structure": {"cell": {"a": 12.984, "b": 5.188, "c": 5.721, "beta": 110.3}, "sites": [["Nb", "8f", 0.1599, 0.2453, 0.3134], ["O", "8f", 0.2007, 0.0411, 0.6403], ["F", "4e", 0, 0.1087, 0.25], ["F", "8f", 0.103, 0.4498, 0.9705]], "relaxed_in": "r²SCAN", "starting_structure": "a measured one from the Crystallography Open Database"}, "ground_state": {"method": "r²SCAN", "program": "dft", "energy_above_hull_meV_per_atom": 0, "magnetic_order": "antiferromagnetic", "kind_of_order_is_decided_in_this_method": false}, "notes_on_the_results": {"notes": ["Every transition is moved up by 0.75 eV, which makes the least direct gap 1.42 eV, as in HSE06. The band gap in HSE06 is 1.02 eV, and without phonons nothing is absorbed between the two.", "The transition across r²SCAN's least direct gap is weak: its Kane energy 2|p|²/m is 0.12 eV, as a mean over polarisations. No transition at that point up to 3.0 eV higher has a mean Kane energy of 1 eV.", "Some polarisation reaches 1 per μm at 1.42 eV, and at 1.56 eV all of them do, a spread of 0.14 eV.", "Up to 8 eV, the mean ε₂, smoothed, has 6 peaks, of which the lowest in energy and the most prominent are 5.2 at 1.7 eV, 7.9 at 2.6 eV, 8.9 at 5.2 eV and 3.2 at 7.7 eV.", "Light of 589 nm lies above the direct gap, so the index there is the real part of a complex one, which we haven't tested and which can change fast with the wavelength. The mean index doesn't rise from 656 nm to 486, where it is 2.61 and 2.52, so it has no Abbe number.", "The mean indices, the absorption, its onsets and the efficiency are from n and k averaged over the three principal polarisations, whose permittivities are the eigenvalues of the complex tensor. The electronic permittivity is the mean of those eigenvalues in the static limit, and so needn't be the mean index squared. At 589 nm the three polarisations have indices of 1.80, 1.91 and 3.43, and coefficients 4πk/λ of 18, 19 and 5.0 per μm. The principal polarisations aren't all linear here, so their indices differ from those of linear ones, which give the birefringence. The onsets that are given for single polarisations are for linear ones, which needn't be these. Where the polarisations differ much, a real film or powder can be far from their mean, depending on its grains' size and orientation.", "Sunlight (AM1.5G) offers 47.1 mA/cm² above the band gap of 1.02 eV, of which a film 500 nm thick on a mirror, with no reflection at its front, absorbs 32.1. With only the radiative loss of a perfect absorber with that gap, a film's efficiency would be 21.3%. That counts only direct absorption. With so indirect a gap a real film also absorbs with a phonon's help, as silicon does, and could be far more efficient. That is as uncertain as the absorption near the edge.", "The shift exceeds the gap that it corrects, so the strength of the absorption near the edge is uncertain. Where that absorption is strong, the index is uncertain too, even at long wavelengths. In a magnet one shift for all transitions is crude, and those within an ion's own shell, which colour many such crystals, are missing.", "The remaining notes are on the crystal's structure and ground state.", "The magnetic order is undecided, since the lowest states are too close to rank with confidence.", "The gap depends on the order: in r²SCAN and on the same k-points, another state, with a net moment of 1.0 μB per formula unit, has a gap that is 0.07 eV narrower.", "In r²SCAN, a gap as narrow as this crystal's is often half the real one, or less."]}, "run_times": {"this_property": ["HSE06 single point with band energies (28 atoms, 24 k-points, bands at 4 k-points, spin-polarised): 3.5 min on 16 vCPUs (AMD EPYC).", "r²SCAN single point with independent-particle optics, 2 runs (28 atoms, 120 k-points, spin-polarised): 93 s (1 k-point for the optics, 76 empty bands) and 11 min (120 empty bands) on 16 vCPUs.", "Together these used 4.3 vCPU-hours."]}}